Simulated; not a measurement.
{"formula": "Re2SCl12", "space_group": "P2_1/m", "property": "band gap", "method": {"name": "HSE06, without phonons or spin–orbit coupling", "program": "dft", "known_error": "In our one test on a magnet of a 4d or 5d metal HSE06's gap was about 2 eV wider than the measured one, and in 44 magnetic insulators of 3d metals it missed by 0.7 eV on average."}, "notes": ["Excitations within a partly filled d shell can absorb light far below this gap.", "Spin–orbit coupling, which is left out, may change this gap.", "Coordinates of k are in the reciprocal axes of the conventional cell.", "The remaining notes are on the crystal's structure and ground state.", "The magnetic orders were compared without spin–orbit coupling, which is strong on Re, and can change which is lowest.", "r²SCAN+rVV10 can choose the wrong magnetic order, or give one to a crystal that really has none."], "values": {"band_gap_eV": 2.59, "gap_type": "indirect, but nearly direct", "valence_top_at": "zone-boundary point k = (0, 0.5, 0)", "conduction_bottom_at": "zone-boundary point k = (0.5, 0.5, −0.5)", "least_direct_gap_eV": 2.61, "least_direct_gap_at": "zone-boundary point k = (0.5, 0.5, −0.5)", "band_gap_with_spin_orbit_eV": null}, "structure": {"cell": {"a": 8.249, "b": 10.529, "c": 8.582, "beta": 92.67}, "sites": [["Re", "2e", 0.1343, 0.25, 0.3856], ["Re", "2e", 0.3621, 0.25, 0.6214], ["S", "2e", 0.6773, 0.25, 0.9362], ["Cl", "2e", 0.306, 0.25, 0.8854], ["Cl", "2e", 0.427, 0.25, 0.3521], ["Cl", "2e", 0.8626, 0.25, 0.4255], ["Cl", "2e", 0.9075, 0.25, 0.8718], ["Cl", "4f", 0.1104, 0.0937, 0.2007], ["Cl", "4f", 0.1638, 0.0845, 0.5841], ["Cl", "4f", 0.3262, 0.6002, 0.9172], ["Cl", "4f", 0.4438, 0.5935, 0.3319]], "relaxed_in": "r²SCAN+rVV10", "starting_structure": "a calculated one from the Materials Project"}, "ground_state": {"method": "r²SCAN+rVV10", "program": "dft", "energy_above_hull_meV_per_atom": 7, "band_gap_eV": 1.52, "band_gap_with_spin_orbit_eV": 1.35, "magnetic_order": "antiferromagnetic"}, "notes_on_the_results": {"notes": ["HSE06 with spin–orbit coupling isn't set up here for magnets. The change that the coupling makes in r²SCAN+rVV10 would leave a gap of 2.42 eV, but what it does to this partly filled shell there needn't hold in HSE06."]}, "run_times": {"this_property": ["HSE06 single point with band energies (30 atoms, 12 k-points, bands at 7 k-points, spin-polarised): 1.7 min on 32 vCPUs (Intel Xeon)."]}}